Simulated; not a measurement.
{"formula": "SrPtZnSi2", "space_group": "I-4m2", "property": "Bader charges", "method": {"name": "r²SCAN, with Bader's analysis of the density", "program": "our DFT code", "known_error": "In our tests on over 100 crystals, our DFT code's and VASP's mean charges of an element differed by 0.01 e in the median, and by about 0.3 e at most, in perchlorates, where our DFT code's match a calculation with all the electrons."}, "notes": ["A Bader charge is not an oxidation state: in a salt it's usually smaller, and in an alloy it also counts how the atoms share the space.", "Our own script averages the atoms' charges, and gives any maximum of the density on a bond between two like atoms of a non-metal or metalloid to those atoms.", "Electrons between the atoms, as in an electride, count as an atom's unless the density has a maximum there.", "The values leave out spin–orbit coupling."], "values": {"mean_charges_e": {"Sr": 1.36, "Pt": -1.34, "Zn": 0.21, "Si": -0.12}, "mean_basin_volumes_Å3": {"Sr": 17.1, "Pt": 24.3, "Zn": 14.3, "Si": 18.0}}, "structure": {"cell": {"a": 4.221, "c": 10.284}, "sites": [["Sr", "2a", 0, 0, 0], ["Pt", "2c", 0, 0.5, 0.25], ["Zn", "2d", 0, 0.5, 0.75], ["Si", "4e", 0, 0, 0.3808]], "relaxed_in": "r²SCAN", "starting_structure": "a calculated one from the Alexandria database"}, "ground_state": {"method": "r²SCAN", "program": "our DFT code", "energy_above_hull_meV_per_atom": 35, "magnetic_order": "none"}, "run_times": {"this_property": ["Our DFT code, r²SCAN single point with Bader charges (5 atoms, 972 k-points): 17 s on 4 vCPUs (AMD EPYC)."]}}